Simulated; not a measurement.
{"formula": "La2(C3H2O6)3·6H2O", "space_group": "R32", "property": "electric field gradients and quadrupole couplings", "method": {"name": "r²SCAN+rVV10", "program": "dft", "known_error": "In our tests on 74 crystals, 83 quadrupole couplings of various elements lay typically 10% from the measured ones, and within 25% four times in five, though small ones can be far off."}, "notes": ["The gradients are for atoms at rest. Vzz is the tensor's principal value of largest size. A coupling is the size of eQVzz/h, for the isotope's tabulated quadrupole moment Q (Stone, IAEA, INDC(NDS)-0833, 2021). A site's number counts its element's sites in the structure's order.", "Our tests had no ²H. Where water or a CH₃, NH₃ or NH₄ group turns, a measured coupling is an average, and can be far smaller.", "The remaining notes are on the crystal's structure and ground state.", "The gap in r²SCAN+rVV10 is typically 20 to 30% too narrow, by our tests."], "caution": "Some of these results are doubtful; see the notes after them.", "structure": {"cell": {"a": 9.725, "c": 21.002}, "sites": [["La", "6c", 0, 0, 0.2282], ["H", "18f", 0.0234, 0.832, 0.647], ["H", "18f", 0.0707, 0.5724, 0.7838], ["H", "18f", 0.0923, 0.8436, 0.8759], ["C", "9d", 0.462, 0, 0], ["C", "18f", 0.0189, 0.3073, 0.3918], ["O", "18f", 0.0084, 0.8259, 0.1439], ["O", "18f", 0.0351, 0.2759, 0.7602], ["O", "18f", 0.0573, 0.4929, 0.2683], ["O", "18f", 0.0589, 0.858, 0.3186]], "relaxed_in": "r²SCAN+rVV10", "starting_structure": "a measured one from the Crystallography Open Database"}, "values": {"sites": {"La": {"Vzz_1e21_V_per_m2": -5.81, "asymmetry": 0.0, "Vzz_axis": "along c", "isotope": "139La", "quadrupole_coupling_size_MHz": 28.9, "highest_NQR_line_MHz": 6.2}, "H1": {"Vzz_1e21_V_per_m2": 2.54, "asymmetry": 0.19, "isotope": "2H", "quadrupole_coupling_size_MHz": 0.175, "highest_NQR_line_MHz": 0.14}, "H2": {"Vzz_1e21_V_per_m2": 3.18, "asymmetry": 0.15, "isotope": "2H", "quadrupole_coupling_size_MHz": 0.22, "highest_NQR_line_MHz": 0.173}, "H3": {"Vzz_1e21_V_per_m2": 3.73, "asymmetry": 0.12, "isotope": "2H", "quadrupole_coupling_size_MHz": 0.258, "highest_NQR_line_MHz": 0.201}, "C1": {"Vzz_1e21_V_per_m2": -3.27, "asymmetry": 0.82}, "C2": {"Vzz_1e21_V_per_m2": 3.72, "asymmetry": 0.24}, "O1": {"Vzz_1e21_V_per_m2": -14.3, "asymmetry": 0.73, "isotope": "17O", "quadrupole_coupling_size_MHz": 8.84, "highest_NQR_line_MHz": 2.45}, "O2": {"Vzz_1e21_V_per_m2": -12.6, "asymmetry": 0.6, "isotope": "17O", "quadrupole_coupling_size_MHz": 7.81, "highest_NQR_line_MHz": 2.21}, "O3": {"Vzz_1e21_V_per_m2": -11.7, "asymmetry": 0.65, "isotope": "17O", "quadrupole_coupling_size_MHz": 7.24, "highest_NQR_line_MHz": 2.03}, "O4": {"Vzz_1e21_V_per_m2": 15.6, "asymmetry": 0.88, "isotope": "17O", "quadrupole_coupling_size_MHz": 9.63, "highest_NQR_line_MHz": 2.6}}}, "ground_state": {"method": "r²SCAN+rVV10", "program": "dft", "energy_above_hull_meV_per_atom": 74, "magnetic_order": "none"}, "notes_on_the_results": {"notes": ["Where the asymmetry is near 1, Vzz's sign and axis say little."]}, "run_times": {"this_property": ["r²SCAN+rVV10 single point with electric field gradients (53 atoms, 80 k-points): 21 s on 16 vCPUs (AMD EPYC)."]}}